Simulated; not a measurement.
{"property": "core-level binding energies and their shifts (XPS)", "surface": "bare CoSi₂(111), ending in a Si–Co–Si trilayer", "species": "SiCl4 (silicon tetrachloride), after a reaction on the surface. It is split into Cl2Si (bonded to the surface's Co) and 2 × Cl (bonded to the surface's Co and Si). Within the adsorbate 2 Si–Cl bonds opened.", "structure_from": "r²SCAN+rVV10 in our DFT code relaxed it, after a search with a learned potential. That search was for the whole adsorbate and met this product on the way, so other products may lie lower, and the barrier to it wasn't calculated. In that functional it lies at -1.46 eV from the clean slab and the free adsorbate.", "series": ["Core levels of the products of the adsorption of the chlorosilanes on bare CoSi₂(111), ending in a Si–Co–Si trilayer, changing the number of Cl", "Core levels of the products of the adsorption of the methylchlorosilanes on bare CoSi₂(111), ending in a Si–Co–Si trilayer, changing the number of Cl", "Core levels of the products of the adsorption of the compounds SiX4 on bare CoSi₂(111), ending in a Si–Co–Si trilayer, changing the ligands", "Core levels of the products of the adsorption of the compounds MCl4 on bare CoSi₂(111), ending in a Si–Co–Si trilayer, changing the central atom M", "Core levels of the products of the adsorption of SiCl4 on bare silicides and aluminides, changing the compound"], "slab": "The slab was cut from the bulk crystal, with 3 Si–Co–Si trilayers. The lowest is held at the bulk's places. Here its cell has 55 Si, 27 Co and 4 Cl in all, on 1.10 nm², which makes 0.91 of the added species per nm².", "definition": "A binding energy is the energy that takes one electron out of that atom's core shell, with the other electrons relaxed and the nuclei held, as in the main line of an X-ray photoelectron spectrum (XPS). It counts from the Fermi level. For a shift from a gas, the clean face's work function is added. A shift is this line less the other, so that a positive one is a higher binding energy. Its initial-state part is the change in the depth of the shell's Kohn–Sham level without a hole, and its final-state part is the rest, which is negative where the hole is better screened. Satellites, multiplets and vibrations are left out.", "method": "Plane-wave PAW DFT in VASP 6.6.1, in r²SCAN, RPBE and PBEsol, all on that one structure, with a cutoff of 450 eV, real-space projectors, Gaussian smearing of 0.15 eV, a shifted 3×3 mesh, and the Coulomb kernel cut off across the vacuum. The PAW files are Si_GW, Co and Cl_GW. Each energy is the difference of two self-consistent total energies, with and without the hole (ΔSCF). The hole is spherical and has no spin, and the rest of the core is frozen. The runs have no spin. The electron goes to the Fermi level. Our own classical correction, for a charge and its mirror image with the calculated dipole, takes out the repulsion of the hole's periodic images. Charges are Bader's, from critic2, and count the hole's own. They're only a rough guide to a shift, since a hole makes its atom's basin swell, and the border between two atoms of one element moves easily. So a species' gain of Bader electrons overstates what the hole draws from the slab, most of all where its atom is bonded to the surface. A bond here is a distance within about 0.4 Å of the sum of two covalent radii.", "scale": "The calculation gives only differences, so each functional is made to match one measured line of each element, which no shift depends on: Si 2p3/2 at 107.1 eV in SiH4 gas (our estimate from the 107.3 eV that Ozaki et al., 2016 give for Si 2p, which we take for the doublet's centre); Cl 2p3/2 at 207.39 eV in HCl gas (as given by Beach, 1985); Co 2p3/2 at 778.06 eV from the Fermi level in CoTe₂ (as given by Shelke et al., 2025).", "known_errors": "Our lab check was on faces of metals, clean and with atoms or small molecules. r²SCAN missed 19 measured shifts of the substrate's own top atoms by 0.07 eV on average, or 20% of their mean size (RPBE by 0.06 eV and PBEsol by 0.06 eV), and by 0.1 at most, and had the right sign in 15 of the 15 of 0.2 eV or more. It missed 34 binding energies by 0.20 eV on average, or 0.05% (RPBE by 0.26 eV and PBEsol by 0.27 eV), and by 0.7 at most. In a change of those from one species or surface to another it missed by 0.29 eV, or 23% of the changes' mean size. That met our own marks. It had no case like this one, with such a species on this sort of substrate, so these values' errors may be larger. The scale of Co is set in a metallic crystal, and carries over to other materials less well. On such scales r²SCAN's binding energies of gases were off from measurements by -0.1 to +0.1 eV for Sn, -1.2 to -0.3 eV for Ti, -1.1 to -0.3 eV for Cr, +0.3 to +0.4 eV for Fe and +0.2 to +0.9 eV for Co (at most 0.3%), and no other element was tested. A distance between such a line and another element's has that error too, and shifts between like compounds should be surer. On the molecules by which we chose the PAW files, r²SCAN's shifts differed on average from those of all-electron PySCF, whose whole core relaxes, by 0.18 eV for Si (7%; 6 molecules; 0.11 eV in the final-state part alone), 0.09 eV for Cl (3%; 7 molecules; 0.03 eV in the final-state part alone) and 0.04 eV for Co (5%; 2 molecules; 0.17 eV in the final-state part alone). In tests on Al, Cu or Ru, a line moved by 0.02 eV on average and 0.07 at most with the holes twice as far apart, at the same coverage (6 holes, in PBEsol); by 0.01 eV on average and 0.02 at most with a finer k-mesh (6 holes, in PBEsol); by 0.04 eV on average and 0.14 at most with a cutoff of 600 eV and exact projectors (6 holes, in r²SCAN). At the top of a tall species the holes' distance moved one by 0.11 eV. No thicker slab of a metal was tested. No shift of a surface species from a free molecule was checked against measurements, and such a one also has the error of the face's vacuum level. The lines are for this coverage, and include the field of the species in the other cells. In three PBEsol tests outside metals, a quarter of the coverage moved a line by 0.14 to 0.37 eV, or 14 to 27% of the species' change to the vacuum level. A line also depends on its structure: bonds 0.02 Å shorter moved one molecule's Hf 4f by 0.22 eV.", "substrate": {"about": "Its own lines are of a hole in a supercell of 81 atoms of the bulk crystal, at the slab's calculated lattice. The scales' crystals have lattices of their own, so even a pure metal's line can differ a little from the one that sets its scale.", "binding_energy_eV": {"Co 2p3/2": {"r²SCAN": 778.54, "RPBE": 778.61, "PBEsol": 778.59}, "Si 2p3/2": {"r²SCAN": 99.39, "RPBE": 99.5, "PBEsol": 99.58}}, "clean_face's_work_function_eV": {"r²SCAN": 5.29, "RPBE": 5.06, "PBEsol": 5.2}, "work_function_with_the_species_in_r²SCAN_eV": 5.09}, "lines": [{"line": "Si 2p3/2", "atom": "Si1", "which_is": "Si in Cl2Si, bonded to 2 Cl, and to Co of the surface", "atoms_like_it_with_itself": 1, "bond_lengths_ang": {"Cl": [2.05, 2.05], "surface Co": [2.12]}, "height_over_the_clean_face's_outermost_heavy_atom_ang": 1.7, "binding_energy_eV": {"r²SCAN": 101.14, "RPBE": 101.09, "PBEsol": 101.16}, "shifts": [{"from": "the substrate's own line", "eV": {"r²SCAN": 1.76, "RPBE": 1.59, "PBEsol": 1.59}, "initial-state_part_in_r²SCAN_eV": 1.69, "final-state_part_in_r²SCAN_eV": 0.07}, {"from": "free SiCl4's Si bonded to 4 Cl", "eV": {"r²SCAN": -3.76, "RPBE": -3.76, "PBEsol": -3.62}, "initial-state_part_in_r²SCAN_eV": -0.54, "final-state_part_in_r²SCAN_eV": -3.22}], "in_r²SCAN": {"bader_charge_without_and_with_the_hole_e": [1.74, 0.92], "species'_gain_of_bader_electrons_with_the_hole": 1.34, "correction_for_the_hole's_images_already_included_eV": 0.0}}, {"line": "Cl 2p3/2", "atom": "Cl2", "which_is": "Cl, bonded to Si and Co of the surface", "atoms_like_it_with_itself": 2, "bond_lengths_ang": {"surface Si": [2.24], "surface Co": [2.37]}, "height_over_the_clean_face's_outermost_heavy_atom_ang": 1.7, "binding_energy_eV": {"r²SCAN": 198.74, "RPBE": 198.77, "PBEsol": 198.83}, "shifts": [{"from": "free SiCl4's Cl bonded to Si", "eV": {"r²SCAN": -2.69, "RPBE": -2.78, "PBEsol": -2.66}, "initial-state_part_in_r²SCAN_eV": 0.56, "final-state_part_in_r²SCAN_eV": -3.25}], "in_r²SCAN": {"bader_charge_without_and_with_the_hole_e": [-0.65, -0.09], "species'_gain_of_bader_electrons_with_the_hole": 0.54, "correction_for_the_hole's_images_already_included_eV": -0.01}}, {"line": "Cl 2p3/2", "atom": "Cl3", "which_is": "Cl in Cl2Si, bonded to Si", "atoms_like_it_with_itself": 2, "bond_lengths_ang": {"Si": [2.05]}, "height_over_the_clean_face's_outermost_heavy_atom_ang": 2.9, "binding_energy_eV": {"r²SCAN": 199.22, "RPBE": 199.21, "PBEsol": 199.25}, "shifts": [{"from": "free SiCl4's Cl bonded to Si", "eV": {"r²SCAN": -2.21, "RPBE": -2.33, "PBEsol": -2.25}, "initial-state_part_in_r²SCAN_eV": 0.19, "final-state_part_in_r²SCAN_eV": -2.4}], "in_r²SCAN": {"bader_charge_without_and_with_the_hole_e": [-0.73, -0.05], "species'_gain_of_bader_electrons_with_the_hole": 0.72, "range_of_the_like_atoms'_initial-state_shifts_from_this_one_eV": [0.0, 0.12], "correction_for_the_hole's_images_already_included_eV": -0.06}}, {"line": "Co 2p3/2", "atom": "Co4", "which_is": "surface Co bonded to 7 Si, and to Si of the species", "atoms_like_it_with_itself": 1, "bond_lengths_ang": {"Si": "2.24 to 2.51", "species Si": [2.12]}, "height_over_the_clean_face's_outermost_heavy_atom_ang": -0.4, "binding_energy_eV": {"r²SCAN": 778.98, "RPBE": 778.99, "PBEsol": 778.97}, "shifts": [{"from": "the substrate's own line", "eV": {"r²SCAN": 0.44, "RPBE": 0.38, "PBEsol": 0.38}, "initial-state_part_in_r²SCAN_eV": 0.53, "final-state_part_in_r²SCAN_eV": -0.09}], "in_r²SCAN": {"bader_charge_without_and_with_the_hole_e": [-1.14, -0.81], "correction_for_the_hole's_images_already_included_eV": 0.0}}, {"line": "Si 2p3/2", "atom": "Si5", "which_is": "surface Si bonded to 3 Co and 2 Si, and to Cl of the species", "atoms_like_it_with_itself": 2, "bond_lengths_ang": {"Co": [2.18, 2.24, 2.29], "Si": [2.57, 2.61], "species Cl": [2.24]}, "height_over_the_clean_face's_outermost_heavy_atom_ang": 0.0, "binding_energy_eV": {"r²SCAN": 99.68, "RPBE": 99.75, "PBEsol": 99.83}, "shifts": [{"from": "the substrate's own line", "eV": {"r²SCAN": 0.29, "RPBE": 0.25, "PBEsol": 0.26}, "initial-state_part_in_r²SCAN_eV": 0.36, "final-state_part_in_r²SCAN_eV": -0.07}], "in_r²SCAN": {"bader_charge_without_and_with_the_hole_e": [0.92, -0.07], "correction_for_the_hole's_images_already_included_eV": 0.0}}, {"line": "Co 2p3/2", "atom": "Co6", "which_is": "surface Co bonded to 7 Si, and to Cl of the species", "atoms_like_it_with_itself": 2, "bond_lengths_ang": {"Si": "2.24 to 2.40", "species Cl": [2.37]}, "height_over_the_clean_face's_outermost_heavy_atom_ang": -0.5, "binding_energy_eV": {"r²SCAN": 778.3, "RPBE": 778.35, "PBEsol": 778.36}, "shifts": [{"from": "the substrate's own line", "eV": {"r²SCAN": -0.24, "RPBE": -0.25, "PBEsol": -0.23}, "initial-state_part_in_r²SCAN_eV": -0.08, "final-state_part_in_r²SCAN_eV": -0.16}], "in_r²SCAN": {"bader_charge_without_and_with_the_hole_e": [-0.82, -0.56], "correction_for_the_hole's_images_already_included_eV": 0.0}}], "agreement_of_the_functionals": {"shifts_whose_sign_they_agree_on": 7, "shifts_whose_sign_they_disagree_on": 0, "their_mean_span": "0.10 eV, or 6% of the shifts' mean size"}, "clean_face's_top_atoms'_binding_energies_in_r²SCAN_eV": ["Si bonded to 3 Co and 3 Si, 0.0 Å deep: 98.54", "Co bonded to 7 Si, 0.7 Å deep: 778.24", "Si bonded to 4 Co and 3 Si, 1.4 Å deep: 99.23", "Si bonded to 4 Co, 2.9 Å deep: 99.33"], "structure": {"about": "In Å, with z along the outward normal. The atoms with lines are numbered, and the rest of the species and the slab's nearest atoms follow.", "cell_ang": [[11.259, 0.0, 0.0], [-5.629, 9.75, 0.0], [0.0, 0.0, 21.0]], "atoms": ["Si1 0.00 0.00 0.00", "Cl2 1.35 2.82 -0.01", "Cl3 -1.44 0.84 1.20", "Co4 0.15 -0.08 -2.11", "Si5 0.10 2.12 -1.73", "Co6 2.09 3.15 -2.25", "Cl -1.77 -2.58 -0.01", "Cl 1.30 -0.76 1.39", "Co -1.69 3.16 -2.43", "Si 2.00 5.35 -1.85", "Si -1.78 -1.14 -1.73", "Si 2.12 -1.22 -1.75", "Si 4.05 2.02 -1.76", "Si 3.95 4.23 -3.14", "Si 2.03 0.98 -3.13", "Si 2.07 3.15 -4.61", "Co -1.67 -3.37 -2.25", "Si 0.17 -2.24 -3.13", "Si 0.17 4.23 -3.19", "Si -1.73 1.00 -3.21", "Si 0.18 -0.10 -4.61", "Si 0.28 -4.50 -1.76"]}, "run_times": ["the ground state of a slab in VASP, in PBEsol and then RPBE and then r²SCAN (86 atoms): 1,258 s on 16 vCPUs (Intel Xeon).", "a core hole of a slab in VASP, in PBEsol and then RPBE and then r²SCAN, 6 runs (86 atoms): 1,023 to 1,875 s each on 16 vCPUs (AMD EPYC, Intel Xeon)."]}